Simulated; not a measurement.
{"formula": "YFeB2", "space_group": "Pnma", "property": "relaxed structure and formation energy", "method": {"name": "r²SCAN", "program": "dft", "known_error": "On magnetic metals in our tests, it missed measured formation enthalpies by 0.08 eV per atom and volumes by 2% on average. Its competing phases and elements may have used any of our builds. Put on one zero, their energies agreed within 0.13 meV per atom in nine of ten, but about one magnetic run in fifty ended in another state."}, "notes": ["A learned potential took the relaxation's first steps, and DFT finished it. No distortion of lower symmetry was looked for, except any that an order of spins or orbitals brings, so the crystal may be unstable against one.", "The hull is built from a list of measured and predicted phases of these elements, in the same method. Most of those were relaxed by a learned potential and then loosely by DFT, which in a few left the potential's cell as it was.", "In our tests the cohesive energies of 22 transition metals missed by 0.4 eV per atom on average, and a compound carries its elements' errors in proportion.", "The formation energy is relative to hcp Y (ferromagnetic in r²SCAN, unlike the real metal; the moments lower that metal by about 40 meV per Y atom), ferromagnetic bcc Fe and α-rhombohedral B.", "Our list of phases has no other structure of this formula, so none was compared.", "r²SCAN puts the magnetic metals Cr, Fe and Co too low in energy beside many of their compounds, so one that has been made can seem unstable, most of all where that element is among its competing phases. In our tests, the formation energies of CoSb, Co₂P, Zr₂Co, HfCo₂, FeGe, FeSi and Cr₃Si lay about 0.1 to 0.2 eV per atom above measured ones, but those of Pt's alloys with Cr or Fe (CrPt₃, FePt, FePt₃ and Fe₃Pt) lay about as far below.", "r²SCAN can give a metal moments that are too large, or that the real one lacks, and can choose the wrong order."], "caution": "Some of these results are doubtful; see the notes after them.", "structure": {"cell": {"a": 5.865, "b": 5.213, "c": 6.188}, "sites": [["Y", "4c", 0.0065, 0.25, 0.1551], ["Fe", "4c", 0.1791, 0.25, 0.6832], ["B", "8d", 0.1252, 0.5834, 0.4564]], "relaxed_in": "r²SCAN", "before_relaxation": {"source": "a calculated one, made by putting other elements into a structure from the Materials Project or the Crystallography Open Database and relaxing it with the learned potential PET-OMat", "space_group": "Pnma", "cell": {"a": 5.759, "b": 5.197, "c": 6.137}, "sites": [["Y", "4c", 0.0029, 0.25, 0.156], ["Fe", "4c", 0.1786, 0.25, 0.6816], ["B", "8d", 0.1278, 0.5835, 0.4566]]}}, "values": {"formation_energy_eV_per_atom": -0.419, "energy_above_hull_meV_per_atom": 61, "cohesive_energy_eV_per_atom": 5.71, "band_gap_eV": 0.0, "states_at_fermi_level_per_eV_per_atom": 0.27, "unenhanced_sommerfeld_coefficient_mJ_per_K2_per_mol_of_atoms": 0.65, "density_g_per_cm3": 5.84, "volume_Å3_per_atom": 11.83, "magnetic_order": "antiferromagnetic", "kind_of_order_is_decided_in_this_method": true, "net_moment_μB_per_formula_unit": 0.0, "dimensions_of_bonding": 3, "is_polar": false, "nearest_neighbours_Å": {"B–B": 1.74, "Fe–B": 2.16, "Y–B": 2.63}, "neighbours": {"Y": "8 B at 2.63 to 2.92 Å, 6 Fe at 2.84 to 3.20 Å and 4 Y (2 at 3.16 and 2 at 3.24 Å)", "Fe": "6 B (2 at 2.16, 2 at 2.22 and 2 at 2.26 Å), 6 Y at 2.84 to 3.20 Å and 2 Fe at 3.05 Å", "B": "2 B at 1.74 and 1.79 Å (119° apart), 3 Fe (1 at 2.16, 1 at 2.22 and 1 at 2.26 Å) and 4 Y at 2.63 to 2.92 Å"}, "lowest_mixture_of_other_formulas": [{"formula": "Y3FeB7", "space_group": "Cmcm", "share_of_atoms": 0.485, "formation_energy_eV_per_atom": -0.601, "structure_is_from": "the Materials Project"}, {"formula": "YB2", "space_group": "P6/mmm", "share_of_atoms": 0.265, "formation_energy_eV_per_atom": -0.629, "structure_is_from": "the Materials Project"}, {"formula": "Y2Fe14B", "space_group": "P4_2/mnm", "share_of_atoms": 0.25, "formation_energy_eV_per_atom": -0.089, "structure_is_from": "the Materials Project"}], "energy_above_that_mixture_meV_per_atom": 61}, "notes_on_the_results": {"notes": ["The states at the Fermi level are averaged over about 0.1 eV. Its bands overlap so little that this average may be what gives it most of them, so they and the Sommerfeld coefficient are only rough.", "The relaxed crystal is itself among the listed phases, one built by analogy with a form of YRuB₂.", "It has no gap, as the valence and conduction bands overlap, by at least 0.09 eV."]}, "run_times": {"relaxation_and_ground_state": ["The learned potential PET-OMat, first guess at the structure, which DFT may not use (16 atoms): 11 s on 4 vCPUs (Intel Xeon).", "r²SCAN single point, 3 runs (16 atoms): from 11 s to 14 s (both of those: 54 k-points, spin-polarised) on 4 vCPUs (AMD EPYC), summing to 37 s.", "r²SCAN single point, 26 runs (spin-polarised): from 6 s (16 atoms, 240 k-points, light settings) to 39 s (32 atoms, 120 k-points, light settings) on 16 vCPUs (AMD EPYC), summing to 7.9 min.", "r²SCAN relaxation, 4 runs (16 atoms, spin-polarised): from 21 s (216 k-points, 7 steps) to 30 s (192 k-points, 7 steps) on 16 vCPUs (AMD EPYC), summing to 1.7 min.", "r²SCAN single point with band energies, 4 runs (16 atoms, 490 k-points, spin-polarised): from 31 s (bands at 10 k-points) to 83 s (bands at 670 k-points) on 16 vCPUs (AMD EPYC), summing to 3.3 min.", "Together these used 3.5 vCPU-hours."]}}